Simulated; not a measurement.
{"formula": "Zn3Fe2(SeO3)6", "space_group": "P2_1/c", "property": "altermagnetism and spin splitting", "method": {"name": "r²SCAN+U (U = 2.5 eV on Fe)", "program": "dft", "known_error": "Its classing of a given order agreed with a second analysis for all 137 antiferromagnets in our tests, and r²SCAN overstated the largest splitting by 40% in the one metal that we set against photoemission (Yang et al., arXiv:2405.12575)."}, "notes": ["These values belong to the calculated collinear order, which may well not be the real one, and another order would have others.", "The remaining notes are on the crystal's structure and ground state.", "In our tests on oxides, the gap in r²SCAN with a U missed measured ones by 0.5 eV on average, and was about as often too wide as too narrow.", "r²SCAN+U can choose the wrong magnetic order, or give one to a crystal that really has none."], "caution": "Some of these results are doubtful; see the notes after them.", "structure": {"cell": {"a": 12.532, "b": 8.355, "c": 7.694, "beta": 96.36}, "sites": [["Zn", "2a", 0, 0, 0], ["Zn", "4e", 0.1216, 0.1011, 0.3826], ["Fe", "4e", 0.3282, 0.504, 0.1387], ["Se", "4e", 0.1048, 0.6805, 0.1827], ["Se", "4e", 0.2784, 0.0985, 0.0569], ["Se", "4e", 0.4543, 0.6986, 0.8631], ["O", "4e", 0.0007, 0.7396, 0.5449], ["O", "4e", 0.0257, 0.5274, 0.2409], ["O", "4e", 0.1634, 0.0422, 0.1414], ["O", "4e", 0.1759, 0.5885, 0.0318], ["O", "4e", 0.2516, 0.0191, 0.8556], ["O", "4e", 0.2509, 0.2006, 0.5138], ["O", "4e", 0.3669, 0.7308, 0.1951], ["O", "4e", 0.3864, 0.5307, 0.9131], ["O", "4e", 0.4507, 0.1135, 0.7532]], "relaxed_in": "r²SCAN+U (U = 2.5 eV on Fe)", "starting_structure": "a measured one from the Crystallography Open Database"}, "values": {"is_altermagnet": true, "largest_spin_moment_within_a_sphere_μB": 3.97, "wave_type": "d", "mean_splitting_in_the_top_1_eV_of_filled_states_eV": 0.014, "mean_splitting_in_the_bottom_1_eV_of_empty_states_eV": 0.004, "largest_splitting_in_those_filled_states_eV": 0.084, "is_clearly_below_other_sorts_of_order": false, "best_other_order_less_best_altermagnet_meV_per_magnetic_atom": -0.1}, "ground_state": {"method": "r²SCAN+U", "program": "dft", "energy_above_hull_meV_per_atom": 0, "magnetic_order": "antiferromagnetic"}, "notes_on_the_results": {"notes": ["In the calculated order, spins are parallel out to 5.01 Å, and opposed in all of the Fe–Fe pairs at 5.63 Å and in all at 5.73 Å. The real crystal's pattern can be another.", "It is an altermagnet, of d-wave type. No translation or inversion takes one spin's atoms to the other's, but a twofold screw rotation does. So the two spins' bands are split, with a sign that changes across two surfaces through Γ. Of the orders that were searched, the best that isn't an altermagnet lies within 0.5 meV per Fe of it, which is too close to rank. That compares the best order of each sort on the structure and k-points of the search's rougher runs, and so leaves out what each gains by relaxing. The two oppose about the same shares of the near pairs of spins, so a list of orders by those shares may show them as one. An order that alternates from cell to cell is no altermagnet. For each of the 7 distinct ways to double the cell, the one that is most like this order was also run, with no atom moved from this order's own relaxed structure. The lowest of those, which alternates across the (100) planes, lies within 0.5 meV per Fe of it, which is too close to rank. The energy that is given for the best other order counts the lowest of the doubled cells too.", "The splittings leave out spin–orbit coupling, and are between each band and the same band of the other spin at its k-point. A mean splitting is over a mesh of 251 k-points that is skewed to keep off the planes where symmetry allows no splitting. The largest splitting found in the top 1 eV of the filled states is 0.084 eV, between −0.60 and −0.51 eV from the valence top, at a point near k = (0.28, 0.33, 0.18). Bands are paired in order of energy, which understates a splitting where they cross. Here k is in the reciprocal axes of the conventional cell."]}, "run_times": {"this_property": ["r²SCAN+U single point with band energies (58 atoms, 60 k-points, bands at 125 k-points, spin-polarised): 6.2 min on 16 vCPUs (AMD EPYC).", "r²SCAN+U single point, 8 runs (spin-polarised): from 54 s (58 atoms, 32 k-points) to 2.9 min (116 atoms, 16 k-points) on 16 vCPUs (AMD EPYC), summing to 17 min.", "Together these used 6.3 vCPU-hours."]}}